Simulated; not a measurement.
{"series": "CH2CH(C)O* → CHCH(C)O* + H*, on the clean faces of conductors", "what_changes": "the face", "about": "These values are gathered from the members' own records, and the series may have further members that aren't given here. A pair of members is compared in the methods that have both. The methods disagree on it if two put it in opposite orders, each by more than any stated margin, and it's otherwise too close to tell if one is within that margin. Signs are counted likewise. A percentage is null where the mean size is within the margin. Agreement between methods doesn't show that they're right.", "quantities": [{"quantity": "the reaction's energy, in eV", "methods_and_checks": ["Plane-wave PAW DFT. rev-vdW-DF2 made the structures and vibrations, from starts that learned potentials proposed, and r²SCAN+rVV10, optB88-vdW and RPBE are single points on those structures. optB88-vdW is close kin to rev-vdW-DF2, so their agreement shows little, and RPBE has no dispersion, so it binds large fragments too weakly. A star marks what is adsorbed. Each fragment is alone in its cell on a clean face, where a film that grows is crowded and rough. Energies are electronic, with no zero-point energy unless they say so. Against 9 binding energies of H, O and small molecules on Ru, Rh and Ir, derived from measurements, the mean absolute error was 0.33 eV (29% of the mean size) in rev-vdW-DF2, 0.49 (43%) in r²SCAN+rVV10, 0.33 (29%) in optB88-vdW and 0.29 (25%) in RPBE. In rev-vdW-DF2, all of them were too strong. RPBE's error is mostly that of NH₃ and two alkanes, which it binds too weakly or not at all. In rev-vdW-DF2, 7 differences between them of over 0.2 eV (0.61 on average) were 25% off, and 100% had the right sign. So rev-vdW-DF2 missed our pass mark (0.2 eV and 25%, with differences under 50% off and 85% right in sign). Trends between faces are barely tested. No measured case had a halogen, a precursor or a large ligand, or was on Mo or a compound."], "members": [{"member": "Mo(111)", "rev-vdW-DF2": -0.4, "r²SCAN+rVV10": -0.41, "optB88-vdW": -0.38, "RPBE": -0.4}, {"member": "Rh(211)", "rev-vdW-DF2": 0.21, "r²SCAN+rVV10": 0.17, "optB88-vdW": 0.27, "RPBE": 0.36}], "agreement": {"margin": 0.05, "all methods but RPBE": {"on_each_member's_sign": {"agree": 2, "disagree": 0}, "on_each_pair's_order": {"agree": 1, "disagree": 0}}, "all methods": {"on_each_member's_sign": {"agree": 2, "disagree": 0}, "on_each_pair's_order": {"agree": 1, "disagree": 0}}, "r²SCAN+rVV10 against rev-vdW-DF2": {"on_each_member's_sign": {"agree": 2, "disagree": 0}, "on_each_pair's_order": {"agree": 1, "disagree": 0}, "mean_difference": -0.025, "mean_absolute_difference_as_percent_of_the_mean_size": 8.2, "mean_absolute_difference_in_changes_between_members_as_percent_of_their_mean_size": 4.9}, "optB88-vdW against rev-vdW-DF2": {"on_each_member's_sign": {"agree": 2, "disagree": 0}, "on_each_pair's_order": {"agree": 1, "disagree": 0}, "mean_difference": 0.04, "mean_absolute_difference_as_percent_of_the_mean_size": 13.1, "mean_absolute_difference_in_changes_between_members_as_percent_of_their_mean_size": 6.6}, "RPBE against rev-vdW-DF2": {"on_each_member's_sign": {"agree": 2, "disagree": 0}, "on_each_pair's_order": {"agree": 1, "disagree": 0}, "mean_difference": 0.075, "mean_absolute_difference_as_percent_of_the_mean_size": 24.6, "mean_absolute_difference_in_changes_between_members_as_percent_of_their_mean_size": 24.6}}}, {"quantity": "the barrier, as the rise from the reactants to the highest of them, the top and the products, in eV", "methods_and_checks": ["Plane-wave PAW DFT. rev-vdW-DF2 made the structures and vibrations, from starts that learned potentials proposed, and r²SCAN+rVV10, optB88-vdW and RPBE are single points on those structures. optB88-vdW is close kin to rev-vdW-DF2, so their agreement shows little, and RPBE has no dispersion, so it binds large fragments too weakly. A star marks what is adsorbed. Each fragment is alone in its cell on a clean face, where a film that grows is crowded and rough. Energies are electronic, with no zero-point energy unless they say so. Against 15 barriers of small molecules on Ru, Rh, Ir and NiAl, derived from measurements (three are those of functionals that match molecular beams, one of them RPBE), the mean absolute error was 0.41 eV (46% of the mean size) in rev-vdW-DF2, 0.50 (55%) in r²SCAN+rVV10, 0.35 (39%) in optB88-vdW and 0.16 (18%) in RPBE. On average rev-vdW-DF2 put the 7 from the gas 0.56 eV (77%) too low, the 5 splittings on the surface 0.29 eV (31%) too low and the 3 recombinations 0.28 eV (22%) too high. In rev-vdW-DF2, 29 differences between them of over 0.2 eV (0.87 on average) were 58% off, and 86% had the right sign. So rev-vdW-DF2 missed our pass mark (0.2 eV and 25%, with differences under 50% off and 85% right in sign). RPBE met it. Trends between faces are barely tested. No measured case had a halogen, a precursor or a large ligand, or was on Mo or a silicide."], "members": [{"member": "Mo(111)", "rev-vdW-DF2": 0.63, "r²SCAN+rVV10": 0.7, "optB88-vdW": 0.7, "RPBE": 0.66}, {"member": "Rh(211)", "rev-vdW-DF2": 0.94, "r²SCAN+rVV10": 0.96, "optB88-vdW": 1.05, "RPBE": 1.1}], "agreement": {"margin": 0.05, "all methods but RPBE": {"on_each_member's_sign": {"agree": 2, "disagree": 0}, "on_each_pair's_order": {"agree": 1, "disagree": 0}}, "all methods": {"on_each_member's_sign": {"agree": 2, "disagree": 0}, "on_each_pair's_order": {"agree": 1, "disagree": 0}}, "r²SCAN+rVV10 against rev-vdW-DF2": {"on_each_member's_sign": {"agree": 2, "disagree": 0}, "on_each_pair's_order": {"agree": 1, "disagree": 0}, "mean_difference": 0.045, "mean_absolute_difference_as_percent_of_the_mean_size": 5.7, "mean_absolute_difference_in_changes_between_members_as_percent_of_their_mean_size": 16.1}, "optB88-vdW against rev-vdW-DF2": {"on_each_member's_sign": {"agree": 2, "disagree": 0}, "on_each_pair's_order": {"agree": 1, "disagree": 0}, "mean_difference": 0.09, "mean_absolute_difference_as_percent_of_the_mean_size": 11.5, "mean_absolute_difference_in_changes_between_members_as_percent_of_their_mean_size": 12.9}, "RPBE against rev-vdW-DF2": {"on_each_member's_sign": {"agree": 2, "disagree": 0}, "on_each_pair's_order": {"agree": 1, "disagree": 0}, "mean_difference": 0.095, "mean_absolute_difference_as_percent_of_the_mean_size": 12.1, "mean_absolute_difference_in_changes_between_members_as_percent_of_their_mean_size": 41.9}}}]}